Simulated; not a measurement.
{"formula": "ZrMoB2", "space_group": "Amm2", "property": "relaxed structure and formation energy", "method": {"name": "r²SCAN", "program": "dft", "known_error": "On alloys and other crystals with few anions or none in our tests, it missed measured formation enthalpies by 0.05 eV per atom and volumes by 1.5% on average. Its competing phases and elements may have used any of our builds. Put on one zero, their energies agreed within 0.13 meV per atom in nine of ten, but about one magnetic run in fifty ended in another state."}, "notes": ["A learned potential took the relaxation's first steps, and DFT finished it. No distortion of lower symmetry was looked for, except any that an order of spins or orbitals brings, so the crystal may be unstable against one.", "The hull is built from a list of measured and predicted phases of these elements, in the same method. Most of those were relaxed by a learned potential and then loosely by DFT, which in a few left the potential's cell as it was.", "In our tests the cohesive energies of 22 transition metals missed by 0.4 eV per atom on average, and a compound carries its elements' errors in proportion.", "The states at the Fermi level are averaged over about 0.1 eV.", "A label such as B1 counts that element's sites, in the structure's order.", "The formation energy is relative to ω-Zr (lower in r²SCAN than its usual form), bcc Mo and α-rhombohedral B.", "Our list of phases has no other structure of this formula, so none was compared."], "values": {"formation_energy_eV_per_atom": -0.717, "energy_above_hull_meV_per_atom": 80, "cohesive_energy_eV_per_atom": 6.64, "band_gap_eV": 0.0, "states_at_fermi_level_per_eV_per_atom": 0.15, "unenhanced_sommerfeld_coefficient_mJ_per_K2_per_mol_of_atoms": 0.35, "density_g_per_cm3": 7.4, "volume_Å3_per_atom": 11.72, "magnetic_order": "none", "dimensions_of_bonding": 3, "is_polar": true, "nearest_neighbours_Å": {"B–B": 1.84, "Mo–B": 2.31, "Zr–B": 2.48}, "neighbours": {"Zr": "7 B (4 at 2.48, 2 at 2.50 and 1 at 2.61 Å), 6 Mo (4 at 2.98 and 2 at 3.04 Å) and 4 Zr (2 at 3.18 and 2 at 3.28 Å)", "Mo": "7 B (2 at 2.31, 4 at 2.39 and 1 at 2.87 Å), 6 Zr (4 at 2.98 and 2 at 3.04 Å) and 4 Mo (2 at 3.18 and 2 at 3.28 Å)", "B1": "2 B at 1.84 Å (119° apart), 4 Mo at 2.39 Å and 3 Zr (2 at 2.50 and 1 at 2.61 Å)", "B2": "2 B at 1.84 Å (119° apart), 3 Mo (2 at 2.31 and 1 at 2.87 Å) and 4 Zr at 2.48 Å"}, "lowest_mixture_of_other_formulas": [{"formula": "ZrB2", "space_group": "P6/mmm", "share_of_atoms": 0.75, "formation_energy_eV_per_atom": -1.063, "structure_is_from": "the Materials Project"}, {"formula": "Mo", "share_of_atoms": 0.25}], "energy_above_that_mixture_meV_per_atom": 80}, "structure": {"cell": {"a": 3.176, "b": 3.282, "c": 8.997}, "sites": [["Zr", "2a", 0, 0, 0], ["Mo", "2b", 0.5, 0, 0.2876], ["B", "2a", 0, 0, 0.7103], ["B", "2b", 0.5, 0, 0.6062]], "relaxed_in": "r²SCAN", "before_relaxation": {"source": "a calculated one from the Alexandria database", "space_group": "Amm2", "cell": {"a": 3.185, "b": 3.291, "c": 9.045}, "sites": [["Zr", "2a", 0, 0, 0], ["Mo", "2b", 0.5, 0, 0.2872], ["B", "2a", 0, 0, 0.7096], ["B", "2b", 0.5, 0, 0.6066]]}}, "notes_on_the_results": {"notes": ["The relaxed crystal is itself among the listed phases, one built by analogy with a form of TiMoB₂.", "No lower state came from starting with parallel spins.", "Its electrons could fill whole bands, but these overlap the next by at least 0.87 eV."]}, "run_times": {"relaxation_and_ground_state": ["The learned potential PET-MAD, first guess at the structure, which DFT may not use (4 atoms): 16 s on 4 vCPUs (AMD EPYC).", "r²SCAN single point, 4 runs (4 atoms): from 3 s (672 k-points, light settings) to 17 s (672 k-points, spin-polarised, light settings) on 4 vCPUs, summing to 29 s.", "r²SCAN relaxation (4 atoms, 864 k-points, 8 steps): 9 s on 4 vCPUs (AMD EPYC).", "r²SCAN relaxation (4 atoms, 4,500 k-points, 6 steps): 17 s on 16 vCPUs (Intel Xeon).", "r²SCAN single point with band energies (4 atoms, 864 k-points, bands at 704 k-points): 10 s on 4 vCPUs (AMD EPYC).", "Together these used 8.8 vCPU-minutes."]}}